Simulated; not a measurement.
{"formula": "Co2Se3S", "space_group": "C2/m", "property": "relaxed structure and formation energy", "method": {"name": "r²SCAN+rVV10", "program": "dft", "known_error": "On layered crystals in our tests, it missed measured formation enthalpies by 0.08 eV per atom and volumes by 1.9% on average. Its competing phases and elements may have used any of our builds. Put on one zero, their energies agreed within 0.13 meV per atom in nine of ten, but about one magnetic run in fifty ended in another state."}, "notes": ["A learned potential took the relaxation's first steps, and DFT finished it. No distortion of lower symmetry was looked for, except any that an order of spins or orbitals brings, so the crystal may be unstable against one.", "The hull is built from a list of measured and predicted phases of these elements, in the same method. Most of those were relaxed by a learned potential and then loosely by DFT, which in a few left the potential's cell as it was.", "In our tests the cohesive energies of 22 transition metals missed by 0.4 eV per atom on average, and a compound carries its elements' errors in proportion.", "The states at the Fermi level are averaged over about 0.1 eV.", "A label such as Co1 counts that element's sites, in the structure's order.", "Our list of phases has no other structure of this formula, so none was compared."], "values": {"formation_energy_eV_per_atom": -0.323, "energy_above_hull_meV_per_atom": 76, "cohesive_energy_eV_per_atom": 3.85, "band_gap_eV": 0.0, "states_at_fermi_level_per_eV_per_atom": 0.57, "unenhanced_sommerfeld_coefficient_mJ_per_K2_per_mol_of_atoms": 1.35, "density_g_per_cm3": 6.27, "volume_Å3_per_atom": 17.08, "magnetic_order": "none", "dimensions_of_bonding": 2, "is_polar": false, "nearest_neighbours_Å": {"Co–S": 2.21, "Co–Se": 2.34}, "neighbours": {"Co1": "1 S at 2.21 Å and 5 Se (2 at 2.34, 2 at 2.35 and 1 at 2.38 Å) [CoSSe₅ octahedron, angles 85 to 95°]", "Co2": "2 S at 2.23 Å and 4 Se (1 at 2.34, 1 at 2.36 and 2 at 2.37 Å) [CoS₂Se₄ octahedron, angles 83 to 100°]", "Se1": "3 Co (2 at 2.35 and 1 at 2.38 Å)", "Se2": "3 Co (1 at 2.36 and 2 at 2.37 Å)", "Se3": "3 Co at 2.34 Å", "S": "3 Co (1 at 2.21 and 2 at 2.23 Å)"}, "shortest_distances_of_other_pairs_Å": {"Co–Co": 3.29}, "lowest_mixture_of_other_formulas": [{"formula": "CoSe2", "space_group": "Pnnm", "share_of_atoms": 0.75, "formation_energy_eV_per_atom": -0.363, "structure_is_from": "the Materials Project"}, {"formula": "CoS2", "space_group": "Pa-3", "share_of_atoms": 0.25, "formation_energy_eV_per_atom": -0.504, "structure_is_from": "the Materials Project"}], "energy_above_that_mixture_meV_per_atom": 76}, "structure": {"cell": {"a": 11.772, "b": 3.403, "c": 11.79, "beta": 119.81}, "sites": [["Co", "4i", 0.2477, 0, 0.3693], ["Co", "4i", 0.2474, 0, 0.8669], ["Se", "4i", 0.1278, 0, 0.4829], ["Se", "4i", 0.13, 0, 0.9809], ["Se", "4i", 0.3819, 0, 0.7727], ["S", "4i", 0.3606, 0, 0.2651]], "relaxed_in": "r²SCAN+rVV10", "before_relaxation": {"source": "a calculated one from the Alexandria database", "space_group": "C2/m", "cell": {"a": 11.866, "b": 3.442, "c": 11.895, "beta": 118.87}, "sites": [["Co", "4i", 0.2445, 0, 0.3652], ["Co", "4i", 0.2472, 0, 0.8653], ["Se", "4i", 0.1328, 0, 0.4887], ["Se", "4i", 0.133, 0, 0.9844], ["Se", "4i", 0.3844, 0, 0.7726], ["S", "4i", 0.3584, 0, 0.2621]]}}, "notes_on_the_results": {"notes": ["Through its 5 Se and 1 S, Co1 shares edges with 6 Co. Through its 4 Se and 2 S, Co2 shares edges with 6 Co.", "The strongest bonds, judged by their lengths, form layers, and the shortest contact between those is Se–Se at 3.21 Å.", "The formation energy is relative to ferromagnetic fcc Co (lower in r²SCAN+rVV10 than its usual form), trigonal Se and orthorhombic S₈.", "No lower state came from starting with parallel or opposed spins."]}, "run_times": {"relaxation_and_ground_state": ["The learned potential PET-OMat, first guess at the structure, which DFT may not use (12 atoms): 13 s on 4 vCPUs (AMD EPYC).", "r²SCAN+rVV10 single point (12 atoms, 54 k-points, spin-polarised): 21 s on 4 vCPUs (AMD EPYC).", "r²SCAN+rVV10 single point, 16 runs (light settings): from 8 s (12 atoms, 240 k-points) to 58 s (24 atoms, 120 k-points, spin-polarised) on 16 vCPUs (AMD EPYC), summing to 6.1 min.", "r²SCAN+rVV10 relaxation, 2 runs (12 atoms): 28 s (240 k-points, 7 steps) and 30 s (480 k-points, 5 steps) on 16 vCPUs (AMD EPYC).", "r²SCAN+rVV10 single point with band energies (12 atoms, 240 k-points, bands at 333 k-points): 18 s on 16 vCPUs (AMD EPYC).", "Together these used 2.0 vCPU-hours."]}}